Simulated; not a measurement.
{"formula": "BaU2O7", "space_group": "I4_1/amd", "property": "elastic stiffness", "method": {"name": "r²SCAN, from the stresses under strains of about 1% with the atoms relaxed, at 0 K", "program": "dft", "known_error": "In our tests of r²SCAN on semiconductors and insulators without moments, the bulk modulus was typically 6% from the measured one (167 crystals), and the shear modulus 4%, mostly too high (57)."}, "notes": ["The constants are the independent ones, in Voigt's notation, with x along a and y in the plane of a and b.", "The first three moduli are a polycrystal's, as Hill's means of Reuss's and Voigt's bounds, and they give the sound speeds and the Debye temperature. The hydrostatic bulk modulus is a single crystal's, in the limit of zero pressure. The minimum conductivity is Cahill's estimate of what vibrations alone would carry in the same solid fully disordered, at high temperature, and isn't the crystal's.", "An elastically stable crystal can still have unstable vibrations.", "The values leave out spin–orbit coupling.", "The remaining notes are on the crystal's structure and ground state.", "Where empty 5f levels set the gap, that in r²SCAN can be far narrower than a hybrid functional's, and we haven't tested it against measurement.", "With spin–orbit coupling a gap in r²SCAN is usually too narrow, so it needn't be nearer the real one than the gap without."], "values": {"bulk_modulus_GPa": 80.2, "shear_modulus_GPa": 41.4, "young_modulus_GPa": 106, "poisson_ratio": 0.28, "elastically_stable": true, "elastic_constants_GPa": {"C11": 189, "C12": 68.3, "C13": 49.4, "C33": 81.5, "C44": 36.3, "C66": 46.6}, "density_g_per_cm3": 7.84, "hydrostatic_bulk_modulus_GPa": 72.3, "bulk_modulus_bounds_GPa": [72.3, 88.1], "shear_modulus_bounds_GPa": [39.6, 43.3], "universal_anisotropy_index": 0.68, "bulk_over_shear_modulus": 1.93, "young_moduli_along_x_y_z_GPa": [149, 149, 62.5], "linear_compressibilities_along_x_y_z_per_TPa": [2.0, 2.0, 9.85], "longitudinal_sound_speed_km_per_s": 4.16, "transverse_sound_speed_km_per_s": 2.3, "mean_sound_speed_km_per_s": 2.56, "debye_temperature_K": 307, "minimum_lattice_thermal_conductivity_W_per_m_K": 0.79}, "structure": {"origin_choice": 2, "cell": {"a": 7.16, "c": 11.995}, "sites": [["Ba", "4a", 0, 0.75, 0.125], ["U", "8d", 0, 0, 0.5], ["O", "4b", 0, 0.25, 0.375], ["O", "8e", 0, 0.25, 0.1539], ["O", "16f", 0.2383, 0, 0]], "relaxed_in": "r²SCAN", "starting_structure": "a calculated one from the Materials Project"}, "ground_state": {"method": "r²SCAN", "program": "dft", "energy_above_hull_meV_per_atom": 0, "magnetic_order": "none"}, "run_times": {"this_property": ["r²SCAN relaxation in a fixed cell for the elastic constants, 5 runs (20 atoms, 75 k-points): from 17 s (2 steps) to 96 s (8 steps) on 16 vCPUs (AMD EPYC), summing to 4.8 min."]}}